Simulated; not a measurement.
{"formula": "SrLaGaO4", "space_group": "I4mm", "property": "self-trapping of a carrier as a small polaron", "of": {"carrier": "electron"}, "method": {"name": "r²SCAN supercell at one k-point, searched from several distortions in PBEsol, with the carrier's self-interaction avoided by taking its energy from an orbital of the distorted, neutral cell and its forces from a run with a twentieth of it, and corrected for the cell's size", "program": "VASP 6.6.1, with our DFT code for the permittivities, and pydefect 0.10.1 for the correction", "known_error": "In 34 cases in oxides and halides, of which only three were free holes, it agreed with measurement on whether a carrier traps itself."}, "notes": ["Only a few of the crystal's bonds and sites were distorted, so a trap elsewhere isn't ruled out.", "The remaining notes are on the crystal's structure and ground state.", "The gap in r²SCAN is typically 20 to 30% too narrow, by our tests."], "caution": "Some of these results are doubtful; see the notes after them.", "structure": {"cell": {"a": 3.849, "c": 12.575}, "sites": [["Sr", "2a", 0, 0, 0], ["La", "2a", 0, 0, 0.2836], ["Ga", "2a", 0, 0, 0.6353], ["O", "2a", 0, 0, 0.4739], ["O", "2a", 0, 0, 0.8068], ["O", "4b", 0, 0.5, 0.147]], "relaxed_in": "r²SCAN", "starting_structure": "a calculated one from the Materials Project"}, "values": {"trapping_energy_eV": 0.0}, "ground_state": {"method": "r²SCAN", "program": "our DFT code", "energy_above_hull_meV_per_atom": 0, "magnetic_order": "none"}, "notes_on_the_results": {"notes": ["The supercell has 63 atoms, and its images lie 10.3 Å apart. In that cell, at one mean-value k-point, away from Γ, VASP relaxed two starting distortions with PBEsol, in which none bound the electron, and then the likeliest of them with r²SCAN. In r²SCAN, at that k-point, the undistorted cell's lowest empty orbital is 84% on La, 9% on Sr and 7% on O, counting only what lies within spheres about the atoms, which would miss much of it if it is s-like.", "No self-trapped electron was found. Held on a single La (one with 9 O neighbours), it costs 0.11 eV more than a free electron at the conduction-band bottom, and is on the verge of spreading out. So the trapping energy is given as 0. A large polaron, wider than the cell, isn't ruled out.", "A starting distortion around a single atom was calculated for La, and for no other element. Much of the conduction-band bottom lies on La, whose 4f levels r²SCAN puts too low, so the result is less certain than usual."]}, "run_times": {"this_property": ["Our DFT code, r²SCAN single point (7 atoms, 100 k-points): 5 s on 4 vCPUs (Intel Xeon).", "Our DFT code, r²SCAN DFPT Γ-point phonons, permittivity and Born charges with their ground state (7 atoms, 100 k-points, further k-points of its own for the field's response): 29 s on 4 vCPUs (AMD EPYC).", "pydefect, finite-size charge corrections, 3 runs: 2 to 5 s each on 4 vCPUs, summing to 10 s."]}}